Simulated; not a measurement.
{"formula": "HfPd6Al5", "space_group": "Immm", "property": "orbital make-up of the electronic states", "method": {"name": "r²SCAN, with Löwdin's projections of the states", "program": "our DFT code", "known_error": "In our tests on 61 crystals, our DFT code and VASP agreed within 0.05 eV on a centre and 1 point on a share nine times in ten, but another choice of orbitals often changes a share by 10 to 60% of itself, and typically moves a centre by 0.1 eV, or by 0.3 for an early metal's d and 0.7 for a metal's p."}, "notes": ["Our DFT code projects the states on free atoms' orbitals, made orthogonal by Löwdin's method, and our own script averages over energy, so counts and shares are approximate.", "A shell's centre is the mean energy of the middle 80% of its filled states, over all its element's atoms, and its marks are the means around their 10% and 90% points. Its count includes its share of the bonds, so a formally empty shell has one too.", "Energies are from the Fermi level, and states are counted down to −12 eV, or −17 for Hf 5d and Al 3p. A shell may have gaps between its marks, so its centre is a mean and needn't be a level. Weight in a distant band can pull a mark far out, and the centre too.", "Densities of states are of both spins, and are converged to about 5%, except beside narrow peaks and in dips. Those at the Fermi level are averaged over about 0.1 eV, so beside a steep edge they take in its tail.", "The rest of the states lies in shells that aren't named, such as most elements' outer s, or in no orbital, as between the atoms. Most metals' empty p shells aren't projected on, so their neighbours' counts and shares take in part of that weight.", "These states are calculated without spin–orbit coupling, which would split Hf 5d."], "values": {"filled_shells": {"Hf 5d": {"electrons_per_atom": 2.8, "centre_eV": -3.66, "lower_mark_eV": -6.6, "upper_mark_eV": -0.5}, "Pd 4d": {"electrons_per_atom": 9.3, "centre_eV": -4.17, "lower_mark_eV": -5.9, "upper_mark_eV": -2.4}, "Al 3p": {"electrons_per_atom": 2.2, "centre_eV": -4.09, "lower_mark_eV": -7.6, "upper_mark_eV": -0.7}}, "states_at_the_fermi_level_per_eV_per_atom": 0.36, "mean_states_per_eV_per_atom_in_ranges_from_the_fermi_level": {"−1.5 to 0 eV": 0.42, "−0.3 to 0 eV": 0.35, "0 to 0.3 eV": 0.34, "0 to 1.5 eV": 0.37}, "shares_at_the_fermi_level_percent": {"Al 3p": 34, "Pd 4d": 27, "Hf 5d": 19, "the rest": 20}, "states_at_the_fermi_level_per_eV_per_atom_of_its_element": {"Hf 5d": 0.82, "Pd 4d": 0.2, "Al 3p": 0.3}}, "structure": {"cell": {"a": 4.378, "b": 6.256, "c": 13.105}, "sites": [["Hf", "2a", 0, 0, 0], ["Pd", "4h", 0, 0.2378, 0.5], ["Pd", "8l", 0, 0.2549, 0.1697], ["Al", "2d", 0.5, 0, 0.5], ["Al", "4i", 0, 0, 0.3321], ["Al", "4j", 0.5, 0, 0.1658]], "relaxed_in": "r²SCAN", "starting_structure": "a calculated one from the Alexandria database"}, "ground_state": {"method": "r²SCAN", "program": "our DFT code", "energy_above_hull_meV_per_atom": 63, "magnetic_order": "none"}, "notes_on_the_results": {"notes": ["Within 1.5 eV of the Fermi level the density of states, per eV and atom and averaged over about 0.1 eV, is highest (0.62) at −1.15 eV. Within 1.5 eV of the Fermi level it is lowest (0.25) at the lower end of that range."]}, "run_times": {"this_property": ["Our DFT code, r²SCAN single point with density of states (12 atoms, 9×9×9 k-mesh, 16×16×16 k-mesh for the density of states): 71 s on 16 vCPUs (AMD EPYC)."]}}